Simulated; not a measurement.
{"formula": "MoSi2", "space_group": "P6_222", "property": "self-trapping of a carrier as a small polaron", "of": {"carrier": "hole"}, "method": {"name": "r²SCAN supercell at one k-point, searched from several distortions in PBEsol, with the carrier's self-interaction avoided by taking its energy from an orbital of the distorted, neutral cell and its forces from a run with a twentieth of it", "program": "VASP 6.6.1, with our DFT code for the permittivities", "known_error": "In 34 cases in oxides and halides, of which only three were free holes, it agreed with measurement on whether a carrier traps itself."}, "notes": ["A starting distortion around a single atom was calculated for Mo and Si.", "The remaining notes are on the crystal's structure and ground state.", "A real form can lie above another if it is made at high pressure or temperature. DFT can also misrank two forms, as r²SCAN puts rutile above anatase, and hcp Co above bcc.", "In an intermetallic compound, boride, carbide or silicide of a transition metal, the gap in r²SCAN can be too wide as well as too narrow."], "values": {"trapping_energy_eV": 0.0}, "structure": {"cell": {"a": 4.584, "c": 6.576}, "sites": [["Mo", "3c", 0.5, 0, 0], ["Si", "6i", 0.1639, 0.3278, 0]], "relaxed_in": "r²SCAN", "starting_structure": "a calculated one from the Materials Project"}, "ground_state": {"method": "r²SCAN", "program": "our DFT code", "energy_above_hull_meV_per_atom": 30, "magnetic_order": "none"}, "notes_on_the_results": {"notes": ["The supercell has 72 atoms, and its images lie 10.3 Å apart. In that cell, at one mean-value k-point, away from Γ, VASP relaxed four starting distortions with PBEsol, in which none bound the hole, and then the likeliest of them with r²SCAN. In r²SCAN, at that k-point, the undistorted cell's highest filled orbital is 93% on Mo and 7% on Si, counting only what lies within spheres about the atoms.", "No self-trapped hole was found. From the likeliest starting structure it spread too far to count as localised in both functionals, even when the forces that it exerts on the atoms were artificially increased. So the trapping energy is given as 0. A large polaron, wider than the cell, isn't ruled out.", "The remaining notes are on the crystal's structure and ground state.", "The crystal lies 30 meV per atom above another structure of this formula, a measured one (COD 1010282) in space group I4/mmm."]}, "run_times": {"this_property": ["Our DFT code, r²SCAN single point (9 atoms, 100 k-points): 3 s on 4 vCPUs (Intel Xeon 6975P-C).", "Our DFT code, r²SCAN DFPT Γ-point phonons, permittivity and Born charges with their ground state (9 atoms, 384 k-points, 1,152-point k-mesh for the density and further k-points of its own for the field's response): 2.8 min on 4 vCPUs (Intel Xeon Platinum 8488C)."]}}